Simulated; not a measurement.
{"formula": "Sc5RhAg4", "space_group": "P4/mmm", "property": "electric field gradients and quadrupole couplings", "method": {"name": "r²SCAN", "program": "dft", "known_error": "In our tests on 74 crystals, 83 quadrupole couplings of various elements lay typically 10% from the measured ones, and within 25% four times in five, though small ones can be far off."}, "notes": ["The gradients are for atoms at rest. Vzz is the tensor's principal value of largest size. A coupling is the size of eQVzz/h, for the isotope's tabulated quadrupole moment Q (Stone, IAEA, INDC(NDS)-0833, 2021). A site's number counts its element's sites in the structure's order."], "caution": "Some of these results are doubtful; see the notes after them.", "structure": {"cell": {"a": 3.338, "c": 17.234}, "sites": [["Sc", "1a", 0, 0, 0], ["Sc", "2g", 0, 0, 0.2046], ["Sc", "2g", 0, 0, 0.4104], ["Rh", "1d", 0.5, 0.5, 0.5], ["Ag", "2h", 0.5, 0.5, 0.1011], ["Ag", "2h", 0.5, 0.5, 0.307]], "relaxed_in": "r²SCAN", "starting_structure": "a calculated one from the Alexandria database"}, "values": {"sites": {"Sc1": {"Vzz_1e21_V_per_m2": 0.17, "asymmetry": 0.0, "Vzz_axis": "along c", "isotope": "45Sc", "quadrupole_coupling_size_MHz": 0.878, "highest_NQR_line_MHz": 0.188}, "Sc2": {"Vzz_1e21_V_per_m2": -0.52, "asymmetry": 0.0, "Vzz_axis": "along c", "isotope": "45Sc", "quadrupole_coupling_size_MHz": 2.75, "highest_NQR_line_MHz": 0.589}, "Sc3": {"Vzz_1e21_V_per_m2": 0.31, "asymmetry": 0.0, "Vzz_axis": "along c (towards a neighbouring Sc)", "isotope": "45Sc", "quadrupole_coupling_size_MHz": 1.63, "highest_NQR_line_MHz": 0.349}, "Rh": {"Vzz_1e21_V_per_m2": -1.05, "asymmetry": 0.0}, "Ag1": {"Vzz_1e21_V_per_m2": -0.39, "asymmetry": 0.0}, "Ag2": {"Vzz_1e21_V_per_m2": null}}}, "ground_state": {"method": "r²SCAN", "program": "dft", "energy_above_hull_meV_per_atom": 11, "magnetic_order": "none"}, "notes_on_the_results": {"notes": ["In 10²¹ V/m², Vzz comes out as −0.34 (asymmetry 0.00) at Ag2. That isn't given as a value, since it changes much with the k-points.", "At Sc1, a coarser mesh of k-points changes the gradient by 11%.", "At Sc2, a coarser mesh of k-points changes the gradient by 11%.", "At Sc3, a coarser mesh of k-points changes the gradient by 5%.", "At Rh and Ag1, a coarser mesh of k-points may change the gradient by up to a quarter, or by 0.04 × 10²¹ V/m² where it is small."]}, "run_times": {"this_property": ["r²SCAN single point with electric field gradients (10 atoms, 2,028 k-points): 17 s on 16 vCPUs (AMD EPYC).", "r²SCAN single point with electric field gradients (10 atoms, 968 k-points): 49 s on 4 vCPUs (AMD EPYC).", "Together these used 7.8 vCPU-minutes."]}}